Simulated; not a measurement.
{"material": "VCoSi on AlGaN₂(000-1)", "family": "contacts to nitride semiconductors", "design": {"semiconductor": "AlGaN2", "face": "(000-1)", "contact": "VCoSi"}, "name": "VCoSi on AlGaN₂(000-1)", "semiconductor": "AlGaN2", "semiconductor_face": "(000-1)", "contact": "VCoSi", "contact_structure": "relaxed from COD 8102916", "contact_space_group": "Pnma", "spin": "none, so any magnetic order is left out", "terminating_element": null, "segregated_element": null, "method": "Periodic cells of alternating semiconductor and contact, each with two interfaces and its own orientation of the contact, which takes the strain. The learned potential PET-MAD chose each cell's endings and arrangement. Our DFT code then relaxed all but the semiconductor's middle in r²SCAN (PAW, 480 eV). A barrier joins r²SCAN's Fermi level to the bulk's HSE06 band edges through the electrostatic potential in that middle, with spin–orbit coupling in the valence edge. It is the named face's, and the interface energy is the mean of that face's and the opposite one's. The interface energy is against the bulk semiconductor and the strained contact, whose strain energy is the learned potential's, at the chemical potentials given, which are in the middle of any range that is left free, and against the pure element for any added atoms. That with no reservoir has each cell at the potentials that favour it least, of those that the two crystals allow with the difference between the two mixed elements held as given. A relaxation has settled once its forces are under 0.12 eV/Å and the next step promises under 0.03 eV, or once they are under 0.35 eV/Å and two steps have gained under 0.03 eV.", "check_against_measurements": {"summary": "This method failed its comparison with measurements on such contacts. Against published electron barriers of 13 contacts on GaN and AlN, it was 1.16 eV off (root mean square), though studies of n-type and p-type layers differ by more than that among themselves. Within one study, the difference between two contacts was 1.00 eV off, which is worse than the 0.42 eV of predicting none. AlGaN₂, BN, most compounds and interface energies are unchecked. That comparison came before the search was made to favour stoichiometric faces, and a rerun of most of its cases was still worse than predicting none. The calculated gaps of GaN and AlN are 3.15 and 5.61 eV, against a measured 3.43 (Liu et al., MRS Proceedings) and 6.02 (Physical Review B 82, 075208, 2010). So these values are this method's, and aren't known to be a real contact's.", "properties": {}}, "notes": ["with one cell, the barrier is that of the arrangement found, and another search could give a different one", "across this face the ordered alloy is a stack of pure planes, and each face is tried with only three of its four endings, so which parent compound's layer the contact meets, and a surplus of up to a plane, needn't be a preference", "on this polar face the barrier is rough, as the potential's slope in the semiconductor's middle is followed in a straight line to the face", "every interface is clean and at 0 K; the search lets the outer 3 to 4 Å of each crystal mix, which for a reactive metal can take up most or all of the contact, as that may be only 11 Å thick", "the search is short and can miss the lowest arrangement, and the barriers have no image lowering or band bending", "the k-mesh is shifted to leave out the zone's centre, so states at a band's very edge aren't sampled; a negative barrier means that the Fermi level lies in the band, and its size is rough", "VASP supplied the band edges' small steps from the k-mesh to the true extrema, and the spin–orbit shift", "the two mixed elements' chemical potentials differ as the energies of formation of AlN and GaN do, or as nearly as the contact allows", "in choosing the cells, any more or less N than a stoichiometric face has was priced at whichever end of the semiconductor's range of chemical potentials favours it least", "AlGaN₂ is an ordered crystal, which stands for the alloy with equal parts", "the search could add or remove outer atoms, so the element that meets the contact needn't be the one that usually ends this face"], "caution": "Some of these results are doubtful; see the notes after them.", "electron_barrier_eV": 1.85, "hole_barrier_eV": 2.34, "hse06_band_gap_eV": 4.18, "interface_energy_J_per_m2": 1.93, "interface_energy_with_no_reservoir_J_per_m2": 2.85, "values_are": "means over the cells", "cells_without_a_result": 0, "barrier_standard_error_eV": 0.27, "barrier_standard_error_is": "from the 0.27 eV by which such a contact's cells usually scatter", "chemical_potentials_against_the_elements_eV": {"Al": -2.6, "Ga": -0.65, "N": -0.65, "V": -0.55, "Co": -0.55, "Si": -0.55}, "cells": [{"contact_face": "(001)", "contact_strains_percent": [6.1, 3.3], "area_angstrom2": 68.5, "formula": "Al40Co24Ga32N80Si27V28", "electron_barrier_eV": 1.85, "hole_barrier_eV": 2.34, "interface_energy_J_per_m2": 1.93, "rough_electron_barrier_at_the_opposite_face_eV": 1.2, "k_mesh": [4, 4, 1], "largest_force_eV_per_angstrom": 0.162, "relaxation_settled": true, "thickest_mixed_layer_angstrom": 0.7, "contact_atoms": 79, "contact_atoms_over_3.6_angstrom_from_the_semiconductors": 47, "structure_from_the_learned_potential": {"lattice_angstrom": [[6.291, 0.0, 0.0], [0.0, 10.896, 0.0], [0.965, -5.344, 38.647]], "species": ["Si", "Si", "Si", "Co", "Co", "Co", "Co", "Co", "Co", "Si", "Si", "V", "V", "Si", "V", "V", "Si", "Si", "Si", "V", "V", "N", "V", "N", "N", "N", "N", "N", "N", "N", "Al", "Al", "Al", "N", "Al", "N", "Al", "Al", "Al", "N", "N", "N", "N", "N", "Al", "Ga", "Ga", "N", "Ga", "Ga", "Ga", "N", "N", "N", "N", "N", "N", "Ga", "N", "Ga", "Ga", "Al", "Al", "Al", "Al", "Al", "Al", "Al", "Al", "N", "N", "N", "N", "N", "N", "N", "N", "Ga", "Ga", "Ga", "Ga", "Ga", "Ga", "Ga", "Ga", "N", "N", "N", "N", "N", "N", "N", "N", "Al", "Al", "Al", "Al", "Al", "Al", "Al", "Al", "N", "N", "N", "N", "N", "N", "N", "N", "Ga", "Ga", "Ga", "Ga", "Ga", "Ga", "Ga", "Ga", "N", "N", "N", "N", "N", "N", "N", "N", "Al", "Al", "Al", "Al", "Al", "Al", "Al", "Al", "N", "N", "N", "N", "N", "N", "N", "N", "Ga", "Ga", "Ga", "Ga", "Ga", "Ga", "Ga", "Ga", "N", "N", "N", "N", "N", "N", "N", "N", "Al", "Al", "Al", "Al", "Al", "Al", "Al", "Al", "N", "N", "N", "N", "N", "N", "N", "N", "Co", "V", "Si", "Si", "Si", "V", "V", "Co", "N", "Co", "Co", "Co", "Co", "Si", "Si", "Si", "V", "V", "V", "V", "V", "V", "Si", "Si", "Si", "Co", "Co", "Co", "Co", "Co", "Co", "Si", "Si", "Si", "V", "V", "V", "V", "V", "V", "Si", "Si", "Si", "Co", "Co", "Co", "Co", "Co", "Co", "Si", "Si", "Si", "V", "V", "V", "V", "V", "V"], "cartesian_positions_angstrom": [[1.499, 10.702, -16.359], [1.512, 7.114, -16.361], [1.295, 3.497, -16.117], [3.579, 3.464, -15.924], [3.786, 10.595, -15.908], [3.791, 7.117, -15.884], [1.92, 1.62, -15.131], [1.965, 8.929, -15.143], [1.97, 5.349, -15.08], [4.229, 1.635, -14.989], [4.263, 5.229, -14.859], [6.136, 6.814, -14.547], [6.071, 10.853, -14.517], [4.372, 8.811, -14.593], [6.103, 3.827, -13.715], [3.122, 3.592, -13.305], [2.584, 9.252, -13.083], [1.556, 1.07, -12.993], [1.721, 6.26, -12.963], [-0.058, 8.843, -12.954], [4.673, 6.448, -12.718], [0.098, 5.588, -12.488], [4.593, 0.933, -12.784], [0.068, 0.109, -12.448], [4.716, 2.823, -12.427], [2.847, 10.845, -12.306], [1.6, 2.7, -12.35], [1.726, 7.982, -12.224], [3.022, 5.417, -12.199], [6.32, 9.087, -9.977], [6.306, 0.016, -10.511], [0.041, 5.442, -10.496], [4.717, 2.778, -10.504], [4.738, 6.34, -9.967], [3.084, 10.876, -10.406], [4.701, 0.913, -10.023], [1.571, 2.744, -10.474], [1.626, 8.119, -10.364], [3.121, 5.409, -10.355], [6.29, 3.651, -9.924], [1.541, 0.922, -9.881], [3.185, 9.067, -9.872], [1.562, 6.327, -9.82], [3.148, 3.606, -9.855], [4.739, 8.169, -10.492], [0.0, 3.634, -7.936], [1.558, 0.92, -7.915], [4.735, 8.166, -7.29], [3.162, 9.079, -7.897], [1.564, 6.342, -7.868], [3.146, 3.614, -7.898], [-0.015, -0.002, -7.301], [3.158, 5.444, -7.281], [3.146, 0.01, -7.3], [4.729, 2.713, -7.288], [1.562, 2.728, -7.271], [1.573, 8.179, -7.288], [4.715, 0.915, -7.95], [-0.01, 5.437, -7.265], [4.73, 6.35, -7.917], [0.004, 9.086, -7.928], [6.288, 5.442, -5.361], [1.574, 8.175, -5.372], [-0.004, -0.0, -5.379], [1.57, 2.724, -5.368], [3.152, 5.446, -5.369], [4.725, 8.17, -5.371], [3.148, 10.901, -5.38], [4.723, 2.72, -5.375], [4.719, 6.357, -4.815], [0.002, 9.081, -4.822], [4.718, 0.906, -4.821], [-0.002, 3.628, -4.813], [1.574, 6.355, -4.824], [3.149, 9.081, -4.828], [1.57, 0.903, -4.825], [3.148, 3.629, -4.821], [4.718, 6.356, -2.846], [0.0, 9.08, -2.846], [4.718, 0.908, -2.846], [0.0, 3.632, -2.846], [1.573, 6.356, -2.846], [3.145, 9.08, -2.846], [1.573, 0.908, -2.846], [3.145, 3.632, -2.846], [6.291, 5.448, -2.178], [1.573, 8.172, -2.178], [0.0, 0.0, -2.178], [1.573, 2.724, -2.178], [3.145, 5.448, -2.178], [4.718, 8.172, -2.178], [3.145, 10.896, -2.178], [4.718, 2.724, -2.178], [6.291, 5.448, -0.286], [1.573, 8.172, -0.286], [0.0, 0.0, -0.286], [1.573, 2.724, -0.286], [3.145, 5.448, -0.286], [4.718, 8.172, -0.286], [3.145, 10.896, -0.286], [4.718, 2.724, -0.286], [4.718, 6.356, 0.286], [0.0, 9.08, 0.286], [4.718, 0.908, 0.286], [0.0, 3.632, 0.286], [1.573, 6.356, 0.286], [3.145, 9.08, 0.286], [1.573, 0.908, 0.286], [3.145, 3.632, 0.286], [4.718, 6.356, 2.252], [0.0, 9.08, 2.252], [4.718, 0.908, 2.252], [0.0, 3.632, 2.252], [1.573, 6.356, 2.252], [3.145, 9.08, 2.252], [1.573, 0.908, 2.252], [3.145, 3.632, 2.252], [6.291, 5.448, 2.919], [1.573, 8.172, 2.919], [0.0, 0.0, 2.919], [1.573, 2.724, 2.919], [3.145, 5.448, 2.919], [4.718, 8.172, 2.919], [3.145, 10.896, 2.919], [4.718, 2.724, 2.919], [6.295, 5.442, 4.804], [1.575, 8.17, 4.801], [0.001, 0.005, 4.801], [1.569, 2.727, 4.807], [3.146, 5.442, 4.808], [4.726, 8.169, 4.804], [3.146, 10.903, 4.803], [4.716, 2.73, 4.812], [4.722, 6.343, 5.389], [0.006, 9.086, 5.381], [4.72, 0.915, 5.39], [-0.001, 3.631, 5.418], [1.573, 6.349, 5.396], [3.149, 9.083, 5.361], [1.568, 0.916, 5.396], [3.136, 3.627, 5.417], [3.156, 9.083, 7.294], [4.735, 6.327, 7.335], [4.723, 0.928, 7.336], [1.575, 6.345, 7.346], [1.555, 0.928, 7.345], [0.018, 9.095, 7.33], [3.116, 3.621, 7.378], [6.288, 3.634, 7.38], [4.724, 8.16, 7.937], [3.141, 0.01, 7.967], [1.599, 8.172, 7.978], [6.282, 0.018, 8.036], [3.153, 5.443, 8.045], [4.7, 2.736, 8.053], [0.014, 5.444, 8.079], [1.548, 2.715, 8.117], [4.766, 8.157, 9.777], [3.156, 0.017, 9.814], [1.623, 8.201, 9.842], [3.172, 5.476, 9.913], [4.719, 2.772, 9.927], [6.271, 10.892, 9.928], [0.006, 5.41, 9.981], [1.468, 2.708, 10.035], [0.026, 9.063, 10.306], [3.225, 9.116, 10.388], [4.684, 0.926, 10.488], [4.733, 6.379, 10.507], [1.621, 6.39, 10.502], [3.077, 3.652, 10.535], [1.593, 0.822, 10.555], [6.217, 3.634, 10.632], [0.107, 8.568, 12.111], [3.759, 9.288, 12.241], [1.567, 6.647, 12.285], [3.026, 3.716, 12.322], [1.87, 0.341, 12.35], [4.246, 1.347, 12.346], [4.97, 7.037, 12.363], [5.606, 3.541, 12.711], [2.976, 7.62, 12.771], [6.074, 10.817, 13.138], [1.778, 9.139, 13.606], [1.833, 2.179, 13.65], [1.612, 4.865, 13.672], [5.596, 5.349, 14.071], [5.528, 8.941, 14.18], [5.805, 1.841, 14.185], [3.718, 0.08, 14.427], [3.688, 7.204, 14.535], [3.854, 3.436, 14.616], [0.531, 7.152, 15.402], [0.595, 10.785, 15.455], [0.548, 3.609, 15.531], [2.399, 9.025, 15.79], [2.358, 1.744, 15.826], [2.406, 5.354, 15.738], [4.681, 8.998, 16.229], [4.701, 1.757, 16.208], [4.678, 5.344, 16.163], [2.975, 10.827, 17.002], [2.974, 3.558, 17.003], [2.95, 7.178, 16.989], [5.27, 10.818, 17.402], [5.244, 3.57, 17.447], [5.259, 7.166, 17.37], [0.789, 8.985, 17.732], [0.776, 1.752, 17.755], [0.807, 5.375, 17.705], [3.922, 8.997, 18.736], [3.925, 1.725, 18.745], [3.918, 5.388, 18.737], [2.104, 10.796, 19.073], [2.11, 3.557, 19.061], [2.105, 7.205, 19.078], [6.109, 10.812, 19.485], [6.126, 3.55, 19.502], [6.102, 7.187, 19.468], [1.517, 9.0, 20.329], [1.544, 1.729, 20.245], [1.541, 5.378, 20.244], [5.524, 9.003, 20.673], [5.546, 1.743, 20.677], [5.544, 5.359, 20.665], [3.712, 10.803, 21.013], [3.73, 3.553, 20.964], [3.722, 7.209, 21.012], [0.608, 10.867, 21.953], [0.615, 3.541, 22.076], [0.652, 7.13, 21.896]]}, "structure_relaxed_in_r2scan": {"lattice_angstrom": [[6.291, 0.0, 0.0], [0.0, 10.896, 0.0], [0.977, -5.231, 38.727]], "species": ["Si", "Si", "Si", "Co", "Co", "Co", "Co", "Co", "Co", "Si", "Si", "V", "V", "Si", "V", "V", "Si", "Si", "Si", "V", "V", "N", "V", "N", "N", "N", "N", "N", "N", "N", "Al", "Al", "Al", "N", "Al", "N", "Al", "Al", "Al", "N", "N", "N", "N", "N", "Al", "Ga", "Ga", "N", "Ga", "Ga", "Ga", "N", "N", "N", "N", "N", "N", "Ga", "N", "Ga", "Ga", "Al", "Al", "Al", "Al", "Al", "Al", "Al", "Al", "N", "N", "N", "N", "N", "N", "N", "N", "Ga", "Ga", "Ga", "Ga", "Ga", "Ga", "Ga", "Ga", "N", "N", "N", "N", "N", "N", "N", "N", "Al", "Al", "Al", "Al", "Al", "Al", "Al", "Al", "N", "N", "N", "N", "N", "N", "N", "N", "Ga", "Ga", "Ga", "Ga", "Ga", "Ga", "Ga", "Ga", "N", "N", "N", "N", "N", "N", "N", "N", "Al", "Al", "Al", "Al", "Al", "Al", "Al", "Al", "N", "N", "N", "N", "N", "N", "N", "N", "Ga", "Ga", "Ga", "Ga", "Ga", "Ga", "Ga", "Ga", "N", "N", "N", "N", "N", "N", "N", "N", "Al", "Al", "Al", "Al", "Al", "Al", "Al", "Al", "N", "N", "N", "N", "N", "N", "N", "N", "Co", "V", "Si", "Si", "Si", "V", "V", "Co", "N", "Co", "Co", "Co", "Co", "Si", "Si", "Si", "V", "V", "V", "V", "V", "V", "Si", "Si", "Si", "Co", "Co", "Co", "Co", "Co", "Co", "Si", "Si", "Si", "V", "V", "V", "V", "V", "V", "Si", "Si", "Si", "Co", "Co", "Co", "Co", "Co", "Co", "Si", "Si", "Si", "V", "V", "V", "V", "V", "V"], "cartesian_positions_angstrom": [[1.465, 10.575, -16.417], [1.519, 7.017, -16.442], [1.311, 3.377, -16.204], [3.608, 3.323, -15.959], [3.748, 10.468, -16.022], [3.777, 7.045, -15.945], [1.864, 1.5, -15.204], [1.944, 8.83, -15.161], [1.969, 5.244, -15.128], [4.154, 1.472, -14.973], [4.231, 5.143, -14.986], [6.153, 6.693, -14.663], [6.078, 10.817, -14.523], [4.34, 8.75, -14.671], [6.068, 3.877, -13.819], [3.144, 3.494, -13.384], [2.607, 9.226, -13.117], [1.576, 1.054, -13.043], [1.682, 6.188, -13.006], [-0.021, 8.606, -13.178], [4.637, 6.542, -12.932], [0.045, 5.567, -12.508], [4.603, 1.039, -12.714], [0.041, 0.16, -12.473], [4.734, 2.864, -12.376], [2.86, 10.815, -12.313], [1.683, 2.642, -12.345], [1.744, 7.96, -12.24], [3.008, 5.391, -12.246], [6.322, 9.09, -9.92], [6.309, -0.003, -10.533], [0.002, 5.45, -10.535], [4.72, 2.796, -10.485], [4.716, 6.333, -9.906], [3.079, 10.86, -10.418], [4.7, 0.909, -10.011], [1.584, 2.741, -10.494], [1.608, 8.12, -10.387], [3.114, 5.418, -10.407], [6.302, 3.653, -9.917], [1.542, 0.917, -9.876], [3.187, 9.054, -9.884], [1.543, 6.325, -9.838], [3.147, 3.618, -9.846], [4.767, 8.145, -10.538], [0.004, 3.638, -7.95], [1.555, 0.912, -7.929], [4.735, 8.161, -7.27], [3.167, 9.063, -7.924], [1.557, 6.338, -7.899], [3.144, 3.622, -7.912], [-0.018, -0.003, -7.286], [3.147, 5.445, -7.262], [3.148, 0.0, -7.299], [4.728, 2.709, -7.289], [1.563, 2.722, -7.266], [1.576, 8.173, -7.276], [4.716, 0.908, -7.977], [-0.014, 5.436, -7.253], [4.721, 6.346, -7.936], [0.003, 9.08, -7.945], [6.286, 5.442, -5.367], [1.573, 8.173, -5.379], [-0.005, -0.002, -5.385], [1.569, 2.722, -5.376], [3.146, 5.445, -5.372], [4.724, 8.167, -5.376], [3.146, 10.896, -5.391], [4.722, 2.716, -5.386], [4.717, 6.355, -4.801], [0.001, 9.081, -4.808], [4.716, 0.904, -4.811], [-0.004, 3.627, -4.803], [1.571, 6.356, -4.807], [3.149, 9.081, -4.814], [1.571, 0.903, -4.814], [3.148, 3.626, -4.81], [4.718, 6.356, -2.846], [0.0, 9.08, -2.846], [4.718, 0.908, -2.846], [0.0, 3.632, -2.846], [1.573, 6.356, -2.846], [3.145, 9.08, -2.846], [1.573, 0.908, -2.846], [3.145, 3.632, -2.846], [6.291, 5.448, -2.178], [1.573, 8.172, -2.178], [0.0, 0.0, -2.178], [1.573, 2.724, -2.178], [3.145, 5.448, -2.178], [4.718, 8.172, -2.178], [3.145, 10.896, -2.178], [4.718, 2.724, -2.178], [6.291, 5.448, -0.286], [1.573, 8.172, -0.286], [0.0, 0.0, -0.286], [1.573, 2.724, -0.286], [3.145, 5.448, -0.286], [4.718, 8.172, -0.286], [3.145, 10.896, -0.286], [4.718, 2.724, -0.286], [4.718, 6.356, 0.286], [0.0, 9.08, 0.286], [4.718, 0.908, 0.286], [0.0, 3.632, 0.286], [1.573, 6.356, 0.286], [3.145, 9.08, 0.286], [1.573, 0.908, 0.286], [3.145, 3.632, 0.286], [4.718, 6.356, 2.252], [0.0, 9.08, 2.252], [4.718, 0.908, 2.252], [0.0, 3.632, 2.252], [1.573, 6.356, 2.252], [3.145, 9.08, 2.252], [1.573, 0.908, 2.252], [3.145, 3.632, 2.252], [6.291, 5.448, 2.919], [1.573, 8.172, 2.919], [0.0, 0.0, 2.919], [1.573, 2.724, 2.919], [3.145, 5.448, 2.919], [4.718, 8.172, 2.919], [3.145, 10.896, 2.919], [4.718, 2.724, 2.919], [6.295, 5.441, 4.815], [1.575, 8.17, 4.811], [-0.0, 0.005, 4.812], [1.567, 2.728, 4.818], [3.145, 5.442, 4.817], [4.726, 8.169, 4.814], [3.144, 10.906, 4.812], [4.715, 2.73, 4.823], [4.723, 6.344, 5.381], [0.007, 9.086, 5.371], [4.72, 0.918, 5.38], [-0.002, 3.633, 5.411], [1.575, 6.349, 5.39], [3.15, 9.085, 5.349], [1.568, 0.919, 5.383], [3.136, 3.631, 5.41], [3.16, 9.086, 7.295], [4.736, 6.328, 7.343], [4.72, 0.929, 7.343], [1.58, 6.341, 7.356], [1.554, 0.925, 7.348], [0.02, 9.09, 7.335], [3.116, 3.623, 7.385], [6.284, 3.636, 7.39], [4.725, 8.159, 7.917], [3.139, 0.01, 7.944], [1.606, 8.168, 7.95], [6.28, 0.012, 8.002], [3.159, 5.443, 8.041], [4.697, 2.738, 8.039], [0.015, 5.448, 8.068], [1.548, 2.717, 8.092], [4.759, 8.164, 9.782], [3.149, 0.015, 9.816], [1.634, 8.199, 9.83], [3.18, 5.478, 9.934], [4.715, 2.767, 9.942], [6.254, 10.888, 9.919], [0.008, 5.42, 9.997], [1.459, 2.702, 10.023], [0.034, 9.05, 10.255], [3.223, 9.113, 10.351], [4.68, 0.934, 10.427], [4.736, 6.396, 10.514], [1.628, 6.39, 10.494], [3.074, 3.651, 10.529], [1.571, 0.828, 10.491], [6.216, 3.637, 10.597], [0.119, 8.633, 12.083], [3.699, 9.335, 12.249], [1.549, 6.665, 12.285], [2.985, 3.641, 12.309], [1.879, 0.334, 12.283], [4.292, 1.175, 12.349], [5.026, 7.094, 12.358], [5.676, 3.513, 12.722], [2.966, 7.639, 12.771], [6.088, 10.835, 13.115], [1.744, 9.124, 13.655], [1.804, 2.162, 13.631], [1.633, 4.843, 13.651], [5.599, 5.347, 14.044], [5.544, 8.974, 14.172], [5.788, 1.831, 14.208], [3.726, 0.027, 14.516], [3.717, 7.243, 14.49], [3.843, 3.485, 14.588], [0.535, 7.13, 15.366], [0.638, 10.806, 15.461], [0.553, 3.643, 15.501], [2.402, 9.019, 15.818], [2.368, 1.764, 15.819], [2.416, 5.362, 15.734], [4.708, 9.003, 16.23], [4.703, 1.759, 16.205], [4.695, 5.352, 16.148], [2.994, 10.837, 17.022], [2.999, 3.566, 16.997], [2.97, 7.178, 16.985], [5.286, 10.818, 17.404], [5.266, 3.573, 17.432], [5.294, 7.171, 17.363], [0.799, 9.002, 17.773], [0.793, 1.73, 17.79], [0.816, 5.358, 17.719], [3.945, 8.987, 18.727], [3.941, 1.722, 18.722], [3.932, 5.408, 18.704], [2.134, 10.795, 19.109], [2.138, 3.56, 19.069], [2.121, 7.204, 19.09], [6.13, 10.815, 19.495], [6.145, 3.55, 19.497], [6.124, 7.189, 19.471], [1.533, 9.001, 20.351], [1.556, 1.741, 20.263], [1.545, 5.374, 20.252], [5.541, 8.991, 20.691], [5.559, 1.746, 20.683], [5.545, 5.361, 20.65], [3.744, 10.8, 21.052], [3.752, 3.558, 20.988], [3.722, 7.214, 21.042], [0.655, 10.855, 21.963], [0.629, 3.564, 22.102], [0.605, 7.065, 21.967]]}}], "notes_on_the_results": {"notes": ["in cell 1 the two interfaces together hold much more N than the semiconductor's formula gives, as the search could add and remove atoms; a real contact with less N to draw on could have another barrier", "the search could add or remove atoms at the chemical potentials given, as if from a reservoir, and the interface energy includes what that gained; had the two crystals been their only source, with pure elements left over or the alloy's proportions shifted, the same cells would give 2.85 J/m², or less if those elements reacted in turn"]}, "run_times": ["structure search with the learned potential PET-MAD (231 atoms): 1,654 s on 16 vCPUs (AMD EPYC).", "r²SCAN relaxation in our DFT code (231 atoms): 852 s on 16 vCPUs (Intel Xeon).", "r²SCAN single point in our DFT code (231 atoms): 3,505 s on 16 vCPUs (AMD EPYC)."]}